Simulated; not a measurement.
{"formula": "Ni2Rh4Pt3", "space_group": "C2/m", "property": "relaxed structure and formation energy", "method": {"name": "r²SCAN", "program": "dft", "known_error": "On magnetic metals in our tests, it missed measured formation enthalpies by 0.08 eV per atom and volumes by 2% on average. Its competing phases and elements may have used any of our builds. Put on one zero, their energies agreed within 0.13 meV per atom in nine of ten, but about one magnetic run in fifty ended in another state."}, "notes": ["A learned potential took the relaxation's first steps, and DFT finished it. No distortion of lower symmetry was looked for, except any that an order of spins or orbitals brings, so the crystal may be unstable against one.", "The values with spin–orbit coupling rest on a further run, with no atom moved and the spins started along c. All the others leave it out.", "The hull is built from a list of measured and predicted phases of these elements, in the same method. Most of those were relaxed by a learned potential and then loosely by DFT, which in a few left the potential's cell as it was.", "In our tests the cohesive energies of 22 transition metals missed by 0.4 eV per atom on average, and a compound carries its elements' errors in proportion.", "The states at the Fermi level are averaged over about 0.1 eV.", "A label such as Rh1 counts that element's sites, in the structure's order.", "The formation energy is relative to ferromagnetic fcc Ni, fcc Rh and fcc Pt.", "Our list of phases has no other structure of this formula, so none was compared.", "The magnetic orders were compared without spin–orbit coupling, which is strong on Rh, and can change which is lowest.", "r²SCAN can give a metal moments that are too large, or that the real one lacks, and can choose the wrong order."], "values": {"formation_energy_eV_per_atom": -0.032, "energy_above_hull_meV_per_atom": 38, "cohesive_energy_eV_per_atom": 5.38, "band_gap_eV": 0.0, "states_at_fermi_level_per_eV_per_atom": 1.15, "unenhanced_sommerfeld_coefficient_mJ_per_K2_per_mol_of_atoms": 2.71, "density_g_per_cm3": 14.95, "volume_Å3_per_atom": 13.75, "magnetic_order": "ferromagnetic", "kind_of_order_is_decided_in_this_method": true, "net_moment_μB_per_formula_unit": 5.54, "formation_energy_with_spin_orbit_eV_per_atom": -0.034, "band_gap_with_spin_orbit_eV": 0.0, "states_at_fermi_level_with_spin_orbit_per_eV_per_atom": 1.15, "dimensions_of_bonding": 3, "is_polar": false, "nearest_neighbours_Å": {"Ni–Pt": 2.61, "Ni–Rh": 2.66, "Rh–Pt": 2.67, "Rh–Rh": 2.67}, "neighbours": {"Ni": "5 Pt (1 at 2.61, 2 at 2.65 and 2 at 2.71 Å), 2 Ni at 2.65 Å and 5 Rh at 2.66 to 2.73 Å [cuboctahedron]", "Rh1": "3 Ni (1 at 2.66 and 2 at 2.67 Å), 5 Rh (2 at 2.67, 1 at 2.70 and 2 at 2.71 Å) and 4 Pt (2 at 2.67, 1 at 2.68 and 1 at 2.71 Å) [cuboctahedron]", "Rh2": "4 Rh (2 at 2.67, 1 at 2.70 and 1 at 2.74 Å), 6 Pt (2 at 2.68 and 4 at 2.73 Å) and 2 Ni at 2.68 and 2.73 Å [cuboctahedron]", "Pt1": "6 Rh at 2.68 Å, 2 Pt at 2.68 Å and 4 Ni at 2.71 Å [cuboctahedron]", "Pt2": "3 Ni (1 at 2.61 and 2 at 2.65 Å), 7 Rh (2 at 2.67, 1 at 2.71 and 4 at 2.73 Å) and 2 Pt at 2.68 and 2.81 Å [cuboctahedron]"}, "lowest_mixture_of_other_formulas": [{"formula": "Rh", "share_of_atoms": 0.444}, {"formula": "NiPt2", "space_group": "I4/mmm", "share_of_atoms": 0.333, "formation_energy_eV_per_atom": -0.125, "structure_is_from": "Alexandria"}, {"formula": "NiPt", "space_group": "P4/mmm", "share_of_atoms": 0.222, "formation_energy_eV_per_atom": -0.132, "structure_is_from": "the Materials Project"}], "energy_above_that_mixture_meV_per_atom": 38}, "structure": {"cell": {"a": 11.44, "b": 3.797, "c": 6.007, "beta": 108.46}, "sites": [["Ni", "4i", 0.3305, 0, 0.9993], ["Rh", "4i", 0.2213, 0, 0.3302], ["Rh", "4i", 0.4424, 0, 0.6682], ["Pt", "2a", 0, 0, 0], ["Pt", "4i", 0.1154, 0, 0.6751]], "relaxed_in": "r²SCAN", "before_relaxation": {"source": "a calculated one from the Alexandria database", "space_group": "C2/m", "cell": {"a": 11.554, "b": 3.85, "c": 6.034, "beta": 108.59}, "sites": [["Ni", "4i", 0.3312, 0, 0.9989], ["Rh", "4i", 0.2218, 0, 0.3303], ["Rh", "4i", 0.4434, 0, 0.6696], ["Pt", "2a", 0, 0, 0], ["Pt", "4i", 0.1154, 0, 0.6756]]}}, "run_times": {"relaxation_and_ground_state": ["The learned potential PET-OMat, first guess at the structure, which DFT may not use (9 atoms): 12 s on 4 vCPUs (AMD EPYC).", "r²SCAN single point, 2 runs (9 atoms): 15 s (72 k-points, spin-polarised) and 18 s (270 k-points, light settings) on 4 vCPUs (AMD EPYC).", "r²SCAN single point, 44 runs (spin-polarised): from 9 s (9 atoms, 270 k-points, light settings) to 1.9 min (36 atoms, 216 k-points) on 16 vCPUs, summing to 21 min.", "r²SCAN relaxation, 5 runs (spin-polarised): from 33 s (18 atoms, 180 k-points, 6 steps) to 1.7 min (36 atoms, 96 k-points, 5 steps) on 16 vCPUs, summing to 4.6 min.", "r²SCAN single point with band energies (9 atoms, 864 k-points, bands at 488 k-points, spin-polarised): 39 s on 16 vCPUs (AMD EPYC).", "r²SCAN single point with density of states (9 atoms, 240 k-points, 1,920-point k-mesh for the density of states, spin-polarised): 23 s on 16 vCPUs (AMD EPYC).", "r²SCAN+SOC single point with density of states (9 atoms, 240 k-points, 1,920-point k-mesh for the density of states): 97 s on 16 vCPUs (AMD EPYC).", "Together these used 7.6 vCPU-hours."]}}